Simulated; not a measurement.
{"series": "The cleavage of A7 Sb", "what_changes": "the plane", "about": "These values are gathered from the members' own records, and the series may have further members that aren't given here. A pair of members is compared in the methods that have both. The methods disagree on it if two put it in opposite orders, each by more than any stated margin, and it's otherwise too close to tell if one is within that margin. Signs are counted likewise. A percentage is null where the mean size is within the margin. Agreement between methods doesn't show that they're right.", "quantities": [{"quantity": "the lowest relaxed work of separation, in J/m²", "methods_and_checks": ["The work of separation is the energy to part the crystal at a cut, per unit area, and so is the sum of the two new faces' energies. The rigid one moves the two sides apart with no atom relaxed, and the traction is its slope with the opening. r²SCAN relaxed a member in VASP 6.6.1 (a patched build), and any other functional is a single point on its structures, strained to its own lattice but for HSE06 and r²SCAN+rVV10. The main method missed its check against published measurements, most of them taken from abstracts or at second hand: Griffith's toughness was off by 64% (1.3 MPa√m) at the median of 12 measured planes of metallic crystals, and too low in 9, as plastic flow adds to the real one, and the order was right in 60% of the pairs whose measurements differ by over 30%. The plane of lowest toughness was one that is seen to cleave most readily in 36 of 47 crystals."], "members": [{"r2SCAN": 0.298, "PBEsol": 0.56, "RPBE": 0.078, "r2SCAN+rVV10": 0.593}, {"note": "The narrow slab's relaxation reaches its held middle, whose bonds changed by up to 6.5% and whose forces reach 0.6 eV/Å. So a thicker slab may give a lower work. ", "r2SCAN": 0.722, "PBEsol": 0.868, "RPBE": 0.353, "r2SCAN+rVV10": 1.069}, {"note": "The clean slab's relaxation reaches its held middle, whose bonds changed by up to 6.6% and whose forces reach 0.5 eV/Å. So a thicker slab may give a lower work. ", "r2SCAN": 0.599, "PBEsol": 0.72, "RPBE": 0.345, "r2SCAN+rVV10": 0.855}, {"note": "The wider slab's relaxation reaches its held middle, whose bonds changed by up to 4.1% and whose forces reach 0.1 eV/Å. So a thicker slab may give a lower work. ", "r2SCAN": 0.853, "RPBE": 0.537, "r2SCAN+rVV10": 1.169}]}, {"quantity": "the rigid work of separation, in J/m²", "methods_and_checks": ["The work of separation is the energy to part the crystal at a cut, per unit area, and so is the sum of the two new faces' energies. The rigid one moves the two sides apart with no atom relaxed, and the traction is its slope with the opening. r²SCAN relaxed a member in VASP 6.6.1 (a patched build), and any other functional is a single point on its structures, strained to its own lattice but for HSE06 and r²SCAN+rVV10. The main method missed its check against published measurements, most of them taken from abstracts or at second hand: Griffith's toughness was off by 64% (1.3 MPa√m) at the median of 12 measured planes of metallic crystals, and too low in 9, as plastic flow adds to the real one, and the order was right in 60% of the pairs whose measurements differ by over 30%. The plane of lowest toughness was one that is seen to cleave most readily in 36 of 47 crystals."], "members": [{"r2SCAN": 0.298, "PBEsol": 0.551, "RPBE": 0.081, "r2SCAN+rVV10": 0.59}, {"note": "The narrow slab's relaxation reaches its held middle, whose bonds changed by up to 6.5% and whose forces reach 0.6 eV/Å. So a thicker slab may give a lower work. ", "r2SCAN": 1.224, "PBEsol": 1.28, "RPBE": 0.944, "r2SCAN+rVV10": 1.514}, {"note": "The clean slab's relaxation reaches its held middle, whose bonds changed by up to 6.6% and whose forces reach 0.5 eV/Å. So a thicker slab may give a lower work. ", "r2SCAN": 0.955, "PBEsol": 0.968, "RPBE": 0.692, "r2SCAN+rVV10": 1.23}, {"note": "The wider slab's relaxation reaches its held middle, whose bonds changed by up to 4.1% and whose forces reach 0.1 eV/Å. So a thicker slab may give a lower work. ", "r2SCAN": 1.419, "PBEsol": 1.431, "RPBE": 1.089, "r2SCAN+rVV10": 1.705}]}, {"quantity": "the peak of the rigid traction, in GPa", "methods_and_checks": ["The work of separation is the energy to part the crystal at a cut, per unit area, and so is the sum of the two new faces' energies. The rigid one moves the two sides apart with no atom relaxed, and the traction is its slope with the opening. r²SCAN relaxed a member in VASP 6.6.1 (a patched build), and any other functional is a single point on its structures, strained to its own lattice but for HSE06 and r²SCAN+rVV10. The main method missed its check against published measurements, most of them taken from abstracts or at second hand: Griffith's toughness was off by 64% (1.3 MPa√m) at the median of 12 measured planes of metallic crystals, and too low in 9, as plastic flow adds to the real one, and the order was right in 60% of the pairs whose measurements differ by over 30%. The plane of lowest toughness was one that is seen to cleave most readily in 36 of 47 crystals."], "members": [{"r2SCAN": 1.53, "PBEsol": 3.45, "RPBE": 0.77, "r2SCAN+rVV10": 2.41}, {"note": "The narrow slab's relaxation reaches its held middle, whose bonds changed by up to 6.5% and whose forces reach 0.6 eV/Å. So a thicker slab may give a lower work. ", "r2SCAN": 7.53, "PBEsol": 8.31, "RPBE": 5.77, "r2SCAN+rVV10": 8.26}, {"note": "The clean slab's relaxation reaches its held middle, whose bonds changed by up to 6.6% and whose forces reach 0.5 eV/Å. So a thicker slab may give a lower work. ", "r2SCAN": 7.06, "PBEsol": 7.42, "RPBE": 5.79, "r2SCAN+rVV10": 7.84}, {"note": "The wider slab's relaxation reaches its held middle, whose bonds changed by up to 4.1% and whose forces reach 0.1 eV/Å. So a thicker slab may give a lower work. ", "r2SCAN": 8.98, "PBEsol": 9.46, "RPBE": 7.42, "r2SCAN+rVV10": 9.68}]}, {"quantity": "Griffith's toughness at its least, in MPa√m", "methods_and_checks": ["The work of separation is the energy to part the crystal at a cut, per unit area, and so is the sum of the two new faces' energies. The rigid one moves the two sides apart with no atom relaxed, and the traction is its slope with the opening. r²SCAN relaxed a member in VASP 6.6.1 (a patched build), and any other functional is a single point on its structures, strained to its own lattice but for HSE06 and r²SCAN+rVV10. The main method missed its check against published measurements, most of them taken from abstracts or at second hand: Griffith's toughness was off by 64% (1.3 MPa√m) at the median of 12 measured planes of metallic crystals, and too low in 9, as plastic flow adds to the real one, and the order was right in 60% of the pairs whose measurements differ by over 30%. The plane of lowest toughness was one that is seen to cleave most readily in 36 of 47 crystals."], "members": [{"r2SCAN": 0.112}, {"note": "The narrow slab's relaxation reaches its held middle, whose bonds changed by up to 6.5% and whose forces reach 0.6 eV/Å. So a thicker slab may give a lower work. ", "r2SCAN": 0.21}, {"note": "The clean slab's relaxation reaches its held middle, whose bonds changed by up to 6.6% and whose forces reach 0.5 eV/Å. So a thicker slab may give a lower work. ", "r2SCAN": 0.2}, {"note": "The wider slab's relaxation reaches its held middle, whose bonds changed by up to 4.1% and whose forces reach 0.1 eV/Å. So a thicker slab may give a lower work. ", "r2SCAN": 0.233}]}]}